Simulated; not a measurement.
{"formula": "Hf3O3N2", "space_group": "Cm", "property": "electronic permittivity and Born charges", "method": {"name": "HSE06 perturbation theory, with the ions held, on the structure from r²SCAN", "program": "dft", "known_error": "In our tests of HSE06 on 19 crystals without moments, the electronic permittivity was typically 2% from the measured one, and at worst 35% too low."}, "notes": ["The indices and the reflectance, at normal incidence, hold well below the gap and above the vibrations, and the polarisability is by Clausius and Mossotti's relation. A single permittivity is a mean over directions, and the single index and the reflectance follow from the mean electronic permittivity. The principal indices are listed lowest first, and the birefringence is their spread.", "Tensors have x along a and y in the plane of a and b, and a Born tensor is that of the atom at its site's listed position, with a row for each direction of the field. An element's sites are numbered in the structure's order.", "The structure's stability wasn't tested in HSE06.", "The values leave out spin–orbit coupling.", "The remaining notes are on the crystal's structure and ground state.", "The gap in r²SCAN is typically 20 to 30% too narrow, by our tests."], "caution": "The crystal's structure or ground state is in some doubt; see the notes after the results.", "values": {"electronic_permittivity": 4.7, "refractive_index": 2.17, "principal_refractive_indices": [2.133, 2.181, 2.188], "birefringence": 0.054, "reflectance_below_the_gap": 0.136, "electronic_polarisability_Å3_per_formula_unit": 14.7, "electronic_permittivity_tensor": [[4.62, 0, -0.11], [0, 4.76, 0], [-0.11, 0, 4.71]], "born_charges_e": [{"site": "Hf1", "mean": 4.85, "tensor": [[6.06, 0, -0.14], [0, 4.41, 0], [-0.42, 0, 4.07]]}, {"site": "Hf2", "mean": 4.77, "tensor": [[4.86, 0, -0.06], [0, 5.38, 0], [0.37, 0, 4.07]]}, {"site": "Hf3", "mean": 5.08, "tensor": [[3.94, 0, -0.25], [0, 4.51, 0], [-0.1, 0, 6.8]]}, {"site": "Hf4", "mean": 5.13, "tensor": [[4.56, 0, -0.49], [0, 4.19, 0], [-1.0, 0, 6.63]]}, {"site": "Hf5", "mean": 4.75, "tensor": [[4.81, 0, -0.14], [0, 5.32, 0], [0.16, 0, 4.13]]}, {"site": "Hf6", "mean": 4.58, "tensor": [[4.73, 0, 0.59], [0, 4.82, 0], [0.65, 0, 4.18]]}, {"site": "O1", "mean": -2.6, "tensor": [[-1.65, 0, -0.3], [0, -3.45, 0], [-0.03, 0, -2.71]]}, {"site": "O2", "mean": -2.67, "tensor": [[-2.34, 0, -0.26], [0, -3.66, 0], [-0.08, 0, -2.01]]}, {"site": "O3", "mean": -2.73, "tensor": [[-1.38, 0, 0.03], [0, -3.89, 0], [0.03, 0, -2.92]]}, {"site": "O4", "mean": -2.6, "tensor": [[-3.81, 0, -0.41], [0, -0.87, 0], [-0.84, 0, -3.13]]}, {"site": "O5", "mean": -2.52, "tensor": [[-3.72, 0, 0.63], [0, -0.85, 0], [0.97, 0, -2.99]]}, {"site": "O6", "mean": -2.59, "tensor": [[-3.9, 0, -0.23], [0, -0.93, 0], [-0.85, 0, -2.95]]}, {"site": "N1", "mean": -3.32, "tensor": [[-2.68, 0, 0.07], [0, -4.27, 0], [-0.21, 0, -3.02]]}, {"site": "N2", "mean": -3.36, "tensor": [[-2.25, 0, 0.17], [0, -4.71, 0], [0.09, 0, -3.11]]}, {"site": "N3", "mean": -3.42, "tensor": [[-2.42, 0, 0.23], [0, -4.76, 0], [0.11, 0, -3.07]]}, {"site": "N4", "mean": -3.32, "tensor": [[-4.78, 0, 0.54], [0, -1.21, 0], [1.15, 0, -3.98]]}]}, "structure": {"cell": {"a": 10.568, "b": 3.988, "c": 10.609, "beta": 90.64}, "sites": [["Hf", "2a", 0, 0, 0], ["Hf", "2a", 0.0063, 0, 0.3844], ["Hf", "2a", 0.055, 0, 0.6908], ["Hf", "2a", 0.6798, 0, 0.1912], ["Hf", "2a", 0.7188, 0, 0.4992], ["Hf", "2a", 0.7263, 0, 0.8844], ["O", "2a", 0.1095, 0, 0.1823], ["O", "2a", 0.5532, 0, 0.0202], ["O", "2a", 0.6149, 0, 0.6883], ["O", "2a", 0.8179, 0, 0.3276], ["O", "2a", 0.9054, 0, 0.8198], ["O", "2a", 0.9073, 0, 0.5551], ["N", "2a", 0.1588, 0, 0.8652], ["N", "2a", 0.1623, 0, 0.5205], ["N", "2a", 0.5637, 0, 0.3606], ["N", "2a", 0.8168, 0, 0.0552]], "relaxed_in": "r²SCAN", "starting_structure": "a calculated one from the Alexandria database"}, "ground_state": {"method": "r²SCAN", "program": "dft", "energy_above_hull_meV_per_atom": 58, "magnetic_order": "none"}, "notes_on_the_results": {"notes": ["The remaining notes are on the crystal's structure and ground state.", "The crystal lies 58 meV per atom above another structure of this formula, one from our own calculations in space group Cmc2_1."]}, "run_times": {"this_property": ["HSE06 single point (16 atoms, 12 k-points): 21 s on 16 vCPUs (Intel Xeon).", "HSE06 DFPT permittivity and Born charges with their ground state (16 atoms, 12 k-points, further k-points of its own for the field's response): 3.3 min on 16 vCPUs (Intel Xeon).", "Together these used 58 vCPU-minutes."]}}